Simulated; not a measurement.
{"formula": "Sr2MnTiO6", "space_group": "P4/mmm", "property": "electric field gradients and quadrupole couplings", "method": {"name": "r²SCAN+U (U = 1.7 eV on Mn and 1.4 eV on Ti)", "program": "dft", "known_error": "In our tests on 74 crystals, none a known magnet or with a U, 83 quadrupole couplings lay typically 10% from the measured ones, but small ones can be far off, and in four salts with nearly degenerate d orbitals Fe's Mössbauer splittings were mostly 1.6 to 3 times too large."}, "notes": ["The gradients are for atoms at rest. Vzz is the tensor's principal value of largest size. A coupling is the size of eQVzz/h, for the isotope's tabulated quadrupole moment Q (Stone, IAEA, INDC(NDS)-0833, 2021). A site's number counts its element's sites in the structure's order.", "The gradients are those of the magnetic state, whose order, uneven filling of the orbitals or slight distortion can give a site a gradient or an asymmetry that the structure's symmetry forbids. Where it makes a site's atoms differ, the largest is given. An NQR line leaves out the hyperfine field of that order, which would split it.", "The remaining notes are on the crystal's structure and ground state.", "In our tests on oxides, the gap in r²SCAN with a U missed measured ones by 0.5 eV on average, and was about as often too wide as too narrow.", "r²SCAN+U can choose the wrong magnetic order, or give one to a crystal that really has none."], "structure": {"cell": {"a": 3.859, "c": 7.701}, "sites": [["Sr", "2g", 0, 0, 0.2441], ["Mn", "1c", 0.5, 0.5, 0], ["Ti", "1d", 0.5, 0.5, 0.5], ["O", "2e", 0, 0.5, 0.5], ["O", "2f", 0, 0.5, 0], ["O", "2h", 0.5, 0.5, 0.2444]], "relaxed_in": "r²SCAN+U (U = 1.7 eV on Mn and 1.4 eV on Ti)", "starting_structure": "a calculated one from the Materials Project"}, "values": {"sites": {"Sr": {"Vzz_1e21_V_per_m2": 0.044, "asymmetry": 0.0, "isotope": "87Sr", "quadrupole_coupling_size_MHz": 0.325, "highest_NQR_line_MHz": 0.054}, "Mn": {"Vzz_1e21_V_per_m2": -4.7, "asymmetry": 0.0, "Vzz_axis": "along c (towards a neighbouring O)", "isotope": "55Mn", "quadrupole_coupling_size_MHz": 37.5, "highest_NQR_line_MHz": 11.3}, "Ti": {"Vzz_1e21_V_per_m2": 3.81, "asymmetry": 0.0, "isotope": "49Ti", "quadrupole_coupling_size_MHz": 22.8, "highest_NQR_line_MHz": 4.88}, "O1": {"Vzz_1e21_V_per_m2": 1.62, "asymmetry": 0.56, "isotope": "17O", "quadrupole_coupling_size_MHz": 1.0, "highest_NQR_line_MHz": 0.285}, "O2": {"Vzz_1e21_V_per_m2": 13.0, "asymmetry": 0.07, "isotope": "17O", "quadrupole_coupling_size_MHz": 8.05, "highest_NQR_line_MHz": 2.41}, "O3": {"Vzz_1e21_V_per_m2": 7.68, "asymmetry": 0.0, "isotope": "17O", "quadrupole_coupling_size_MHz": 4.75, "highest_NQR_line_MHz": 1.43}}}, "ground_state": {"method": "r²SCAN+U", "program": "dft", "energy_above_hull_meV_per_atom": 21, "magnetic_order": "antiferromagnetic"}, "notes_on_the_results": {"notes": ["By Löwdin's projections, Mn's d orbitals hold 4.97 electrons, and dxy + dx²−y² − (dxz + dyz)/2 − dz² is −0.05, with z along the axis of Vzz. These counts move charge from anions to cations, so they compare only between sites with like neighbours, and to about 0.03 electron. A positive imbalance makes Vzz more positive, but uneven p orbitals, which aren't counted, often outweigh it.", "The remaining notes are on the crystal's structure and ground state.", "The crystal lies 21 meV per atom above another structure of this formula, one from the Materials Project in space group Fm-3m."]}, "run_times": {"this_property": ["r²SCAN+U single point with electric field gradients (20 atoms, 200 k-points, spin-polarised): 14 s on 16 vCPUs (AMD EPYC).", "r²SCAN+U single point (20 atoms, 200 k-points, spin-polarised): 13 s on 16 vCPUs (AMD EPYC).", "Together these used 7.2 vCPU-minutes."]}}